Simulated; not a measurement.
{"formula": "La3Al2Sn3", "space_group": "Cmcm", "property": "orbital make-up of the electronic states", "method": {"name": "r²SCAN, with Löwdin's projections of the states", "program": "our DFT code", "known_error": "In our tests on 61 crystals, our DFT code and VASP agreed within 0.05 eV on a centre and 1 point on a share nine times in ten, but another choice of orbitals often changes a share by 10 to 60% of itself, and typically moves a centre by 0.1 eV, or by 0.3 for an early metal's d and 0.7 for a metal's p."}, "notes": ["Our DFT code projects the states on free atoms' orbitals, made orthogonal by Löwdin's method, and our own script averages over energy, so counts and shares are approximate.", "A shell's centre is the mean energy of the middle 80% of its filled states, over all its element's atoms, and its marks are the means around their 10% and 90% points. Its count includes its share of the bonds, so a formally empty shell has one too.", "Energies are from the Fermi level, and states are counted down to −12 eV, or −17 for La 5d, Al 3p, Sn 5s and Sn 5p. A shell may have gaps between its marks, so its centre is a mean and needn't be a level. Weight in a distant band can pull a mark far out, and the centre too.", "Densities of states are of both spins, and are converged to about 5%, except beside narrow peaks and in dips. Those at the Fermi level are averaged over about 0.1 eV, so beside a steep edge they take in its tail.", "The rest of the states lies in shells that aren't named, such as most elements' outer s, or in no orbital, as between the atoms. Most metals' empty p shells aren't projected on, so their neighbours' counts and shares take in part of that weight.", "The d shell of La is wide enough to take in part of the neighbours' states, so its weight in the filled states and at the Fermi level can be too high.", "The f shell of La is empty in the free atom, so its count is mixed in from other states, and its weight in the filled states and at the Fermi level depends much on the projection.", "These states are calculated without spin–orbit coupling, which would split Sn 5p."], "caution": "The crystal's structure or ground state is in some doubt; see the notes after the results.", "structure": {"cell": {"a": 4.54, "b": 12.108, "c": 16.081}, "sites": [["La", "4c", 0, 0.1497, 0.25], ["La", "8f", 0, 0.4377, 0.1099], ["Al", "8f", 0, 0.2742, 0.6101], ["Sn", "4c", 0, 0.8678, 0.25], ["Sn", "8f", 0, 0.1314, 0.0421]], "relaxed_in": "r²SCAN", "starting_structure": "a calculated one from the Alexandria database"}, "values": {"filled_shells": {"La 5d": {"electrons_per_atom": 2.2, "centre_eV": -1.82, "lower_mark_eV": -6.2, "upper_mark_eV": -0.2}, "La 4f": {"electrons_per_atom": 0.1, "centre_eV": -1.44, "lower_mark_eV": -4.4, "upper_mark_eV": -0.2}, "Al 3p": {"electrons_per_atom": 2.0, "centre_eV": -3.19, "lower_mark_eV": -8.0, "upper_mark_eV": -0.8}, "Sn 5s": {"electrons_per_atom": 1.3, "centre_eV": -7.55, "lower_mark_eV": -9.1, "upper_mark_eV": -3.7}, "Sn 5p": {"electrons_per_atom": 2.7, "centre_eV": -2.5, "lower_mark_eV": -5.2, "upper_mark_eV": -0.8}}, "states_at_the_fermi_level_per_eV_per_atom": 0.47, "mean_states_per_eV_per_atom_in_ranges_from_the_fermi_level": {"−1.5 to 0 eV": 0.55, "−0.3 to 0 eV": 0.69, "0 to 0.3 eV": 0.41, "0 to 1.5 eV": 0.72}, "shares_at_the_fermi_level_percent": {"La 5d": 57, "Sn 5p": 19, "Al 3p": 11, "La 4f": 5, "Sn 5s": 1, "the rest": 8}, "states_at_the_fermi_level_per_eV_per_atom_of_its_element": {"La 5d": 0.72, "La 4f": 0.06, "Al 3p": 0.2, "Sn 5s": 0.015, "Sn 5p": 0.24}}, "ground_state": {"method": "r²SCAN", "program": "our DFT code", "energy_above_hull_meV_per_atom": 43, "magnetic_order": "ferromagnetic", "kind_of_order_is_decided_in_this_method": false}, "notes_on_the_results": {"notes": ["Within 1.5 eV of the Fermi level the density of states, per eV and atom and averaged over about 0.1 eV, is highest (1.25) at the upper end of that range. Within 1.5 eV of the Fermi level it is lowest (0.40) at −0.70 eV.", "The remaining notes are on the crystal's structure and ground state.", "The magnetic order is undecided, since a rougher run with opposed spins, which are slight within the atomic spheres, ended near or below parallel spins and wasn't followed up. DFT often gives a metal weak moments that the real one lacks, so this one's may not be real."]}, "run_times": {"this_property": ["Our DFT code, r²SCAN single point with density of states (16 atoms, 192 k-points, 1,024-point k-mesh for the density of states, spin-polarised): 3.1 min on 16 vCPUs (AMD EPYC)."]}}